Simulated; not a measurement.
{"formula": "Mg3ZnO4", "space_group": "Cmmm", "property": "point defect", "of": {"defect": "F on O's site", "site": ["O", "4h", 0.2452, 0, 0.5]}, "method": {"name": "r²SCAN supercell at one k-point, searched from several starting structures in PBEsol, corrected for its size, and set against HSE06's band edges", "program": "VASP 6.6.1, with our DFT code for the band edges and the permittivity, and pydefect 0.10.1 for the correction"}, "notes": ["Charges from +1 to −1 were calculated, in a supercell of 96 atoms whose images lie 10.3 Å apart. There, at one mean-value k-point, away from Γ, VASP relaxed twelve defect structures with PBEsol, and then, with r²SCAN, the best at each charge that the defect held. A relaxation stops, often at its first step in the second functional, once it is predicted to gain under 4 meV more in the first or 8 meV in the second, and that gain is counted. One that runs out of steps may have up to 50 meV left. The size correction (after Kumagai and Oba) uses a static permittivity of 12.0 to 12.8 by axis. Of two sites it is on the one that is lowest at a charge of +1, by 0.08 eV in PBEsol. Its other charges were started only there, and on another site its levels may differ.", "The remaining notes are on the crystal's structure and ground state.", "The gap in r²SCAN is typically 20 to 30% too narrow, by our tests."], "caution": "Some of these results are doubtful; see the notes after them.", "values": {"host_band_gap_eV": 5.29, "stable_charges": [1, 0], "further_charges_may_be_stable": true, "transition_levels": [{"charges": "+1/0", "above_valence_band_eV": null, "below_conduction_band_eV": null}], "formation_energy_with_fermi_level_at_valence_band_top_eV": {"+1": -2.46, "0": null, "-1": 8.36}, "formation_energy_with_fermi_level_in_mid_gap_eV": 0.19, "growth_for_these_energies": {"favours_the_defect": "most", "chemical_potentials_from_elements_at_0_K_eV": {"F": -4.42, "O": -3.27}, "in_equilibrium_with": ["the phases into which the crystal would decompose, in its place", "elemental Zn", "solid MgO from the Materials Project", "solid ZnO from the Materials Project", "solid MgF₂ from the Materials Project"]}}, "structure": {"cell": {"a": 5.965, "b": 8.44, "c": 2.987}, "sites": [["Mg", "2a", 0, 0, 0], ["Mg", "4f", 0.25, 0.25, 0.5], ["Zn", "2b", 0.5, 0, 0], ["O", "4h", 0.2452, 0, 0.5], ["O", "4i", 0, 0.2473, 0]], "relaxed_in": "r²SCAN", "starting_structure": "a calculated one from the Alexandria database"}, "ground_state": {"method": "r²SCAN", "program": "our DFT code", "energy_above_hull_meV_per_atom": 24, "magnetic_order": "none"}, "notes_on_the_results": {"notes": ["Aligned by the mean electrostatic potential, HSE06's valence-band top lies 0.94 eV below r²SCAN's, and its conduction-band bottom 0.16 eV above r²SCAN's, whose gap is 4.19 eV with the supercell's settings. Unless it is said below, a deep level stays put while those edges move, so its depth changes by that edge's shift.", "The level (+1/0) isn't settled: at a charge of 0, the search for a trapped electron found only one that has at most a quarter of its orbital on any one atom, and whose depth this method can't give. Such a carrier can still be a small polaron that one atom shares with its neighbours. By r²SCAN or r²SCAN+rVV10, with the self-interaction taken out, most that we examined had over two thirds of their orbital on seven atoms. It isn't known whether the defect can turn negative.", "At a charge of +1, it has 4 Mg at 2.09 to 2.21 Å and 2 Zn at 2.37 Å, where O had 4 Mg at 2.10 Å and 2 Zn at 2.13 Å.", "At a charge of −1 it or the atoms near it can rearrange, but the best such structure that was found misses being stable by 0.27 eV where it comes nearest: it has 4 Mg at 1.88 to 2.23 Å, where O had 4 Mg at 2.10 Å and 2 Zn at 2.13 Å (of which 2 Zn are now 2.54 Å away), and lies 0.6 Å off the site.", "These energies put the crystal 24 meV per atom above its competing phases of other formulas, which is within the functional's error, so it is taken as level with them, which narrows the chemical potentials' range or fixes them.", "At a charge of −1 the extra electrons spread widely from each of the search's usual starting structures that settled in PBEsol, whose conduction band lies too low. So four distorted starting structures were relaxed again at a k-point where that band lies 1.10 eV higher. The lowest structure that kept those electrons localised was relaxed in r²SCAN at the usual k-point, and kept them there too.", "These further numbers aren't settled. At a charge of 0 the search for a trapped electron found one that is bound by 0.35 eV, but only 20% of it lies on its leading atom. The distortion that traps the electron costs 1.51 eV, so that its light would peak at 3.44 eV.", "These numbers aren't settled, and are only for information. With the Fermi level at the valence-band top, the formation energy came out at 2.80 eV or less at a charge of 0. A bound isn't a run's energy, but that of the next charge with a weakly bound carrier added.", "F₂ and O₂ are taken as no richer than at 1000 K and 1 bar, and all else is at 0 K. With the Fermi level less than 2.46 eV above the valence-band top its energy is below zero, so it would form until it had pushed the Fermi level back.", "Only the nearest neighbours are listed, so longer bonds may be left out. HSE06 often makes so wide a gap too narrow, by a few tenths of an eV or, in the widest, by over 2 eV, so levels may lie further from one edge or both than is given, and one just inside the true gap may be missed. The edges' error also passes into the formation energies of charged states, and of those with a shallow or localised carrier.", "Another form of this crystal is 1 meV per atom lower, so this one may be unstable to a distortion that this supercell can't hold."], "on_the_method": {"known_error": "Twenty donors' levels were 0.15 eV from measured ones on average, but the seven deeper than 0.1 eV were 0.4 off and the worst 1.4; formation energies were 0.5 eV off for Schottky and Frenkel pairs, nearly all in halides, and a like calculation of neutral oxygen vacancies was 0.8 eV off."}}, "run_times": {"this_property": ["Our DFT code, r²SCAN single point (8 atoms, 120 k-points): 3 s on 4 vCPUs (AMD EPYC).", "Our DFT code, HSE06 single point with band energies (8 atoms, 105 k-points, bands at 4 k-points): 17 s on 16 vCPUs (Intel Xeon).", "Our DFT code, r²SCAN single point with band energies (8 atoms, 250 k-points, bands at 4 k-points): 4 s on 4 vCPUs (AMD EPYC).", "Our DFT code, r²SCAN DFPT Γ-point phonons, permittivity and Born charges with their ground state (8 atoms, 120 k-points, further k-points of its own for the field's response): 10 s on 16 vCPUs (AMD EPYC).", "pydefect, finite-size charge corrections, 15 runs: 2 to 3 s each on 4 vCPUs (AMD EPYC), summing to 40 s.", "Its runs, timed or not, include those on the perfect crystal, and any on an element, but not those behind its hull of competing phases."]}}